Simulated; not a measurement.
{"step": "N(CH3)2* → CH3NCH2* + H*", "face": "PtSi(011)", "about": "Part of a network of reactions for the thermal atomic layer deposition of PtSi on itself. The slab was cut from the crystal at rev-vdW-DF2's lattice (a = 5.657, b = 3.626, c = 5.967 Å), and is 8.2 Å thick, with its lowest 50% of atoms held and Si outermost. In rev-vdW-DF2 it had the lowest surface energy of 37 endings of 9 low-index faces that aren't polar, each in its smallest cell, at chemical potentials midway between those of the film's equilibria with its two neighbouring solids. In rev-vdW-DF2's tests of this slab with Cl, CO and an adatom, a finer k-mesh than the energies' moved an energy of adsorption by up to 0.02 eV (1.4%), and more held layers by 0.11 eV (9.7%), where the percentages are of those energies' mean size.", "method": "Plane-wave PAW DFT in our DFT code. rev-vdW-DF2 made the structures and vibrations, from starts that learned potentials proposed, and r²SCAN+rVV10, optB88-vdW and RPBE are single points on those structures. optB88-vdW is close kin to rev-vdW-DF2, so their agreement shows little, and RPBE has no dispersion, so it binds large fragments too weakly. A star marks what is adsorbed. Each fragment is alone in its cell on a clean face, where a film that grows is crowded and rough. Energies are electronic, with no zero-point energy unless they say so. The slab is Pt48Si48, with its lowest 48 atoms held, in a cell of 1.58 nm² by 25 Å, with a dipole correction. Its k-mesh is 2×2 shifted for structures and 2×2 shifted for energies, which are extrapolated from a Gaussian smearing of 0.2 eV. Each energy had a search for lower electronic states. rev-vdW-DF2's also tested for a magnet, and the other methods have spin only where it found one. Wavenumbers are with the slab held still, so by the reduced mass the stretch of a bond to one of its atoms is too low, by up to about half where that atom is much the lighter. Reactants and products are each at their lowest found, and apart, from runs that aren't among those timed here. Atoms count as bonded within 1.22 times the sum of their covalent radii plus 0.1 Å, and hollows of different stacking aren't told apart.", "search": "The learned potential PET-MAD began 18 scans and 40 guesses with the bonds half made, and refined the lowest, which it also tried at 24 other places. Another learned potential climbed from 32 copies of the lowest tops. DFT tried 2 of the lowest paths, and a lower one may exist. Moves between sites and conformers are taken to be faster than the step. One calculator jumped between all these structures, which is the likely cause of any warning on its trajectory's energy.", "known_errors": ["Against 15 barriers of small molecules on Ru, Rh, Ir and NiAl, derived from measurements (three are those of functionals that match molecular beams, one of them RPBE), the mean absolute error was 0.41 eV (46% of the mean size) in rev-vdW-DF2, 0.50 (55%) in r²SCAN+rVV10, 0.35 (39%) in optB88-vdW and 0.16 (18%) in RPBE. On average rev-vdW-DF2 put the 7 from the gas 0.56 eV (77%) too low, the 5 splittings on the surface 0.29 eV (31%) too low and the 3 recombinations 0.28 eV (22%) too high. In rev-vdW-DF2, 29 differences between them of over 0.2 eV (0.87 on average) were 58% off, and 86% had the right sign. So rev-vdW-DF2 missed our pass mark (0.2 eV and 25%, with differences under 50% off and 85% right in sign). RPBE met it. Trends between faces are barely tested. No measured case had a halogen, a precursor or a large ligand, or was on Mo or a silicide.", "A random 162 steps were searched again on PET-MAD alone, about three times as hard and from another seed. In rev-vdW-DF2 its top was over 0.1 eV lower (about 14% of a typical barrier) in 24, and that much higher in 11. Only 10 of the lower ones were converged saddles that lead to the products, and those were at most 0.5 eV lower.", "As a test of the program alone, VASP made r²SCAN+rVV10 single points on the same structures for 1099 steps of smaller fragments without spin. Its barriers differed from our DFT code's by a mean 0.004 eV (0.6% of their mean size), and by at most 0.03."], "outcome": "The top is a saddle that was converged on DFT's forces, with a negative curvature along its mode. DFT relaxations from its two sides gave the structures before and after it. Those could stop at 0.05 eV/Å, so either may be a shelf and no true minimum.", "top_above_the_reactants_eV": {"rev-vdW-DF2": 0.76, "r²SCAN+rVV10": 0.76, "optB88-vdW": 0.81, "RPBE": 0.86, "range": "0.10 eV, 13% of their mean size (0.05 eV without RPBE)"}, "reaction_energy_eV": {"rev-vdW-DF2": 0.02, "r²SCAN+rVV10": -0.12, "optB88-vdW": 0.04, "RPBE": 0.0, "range": "0.16 eV, of values near zero (0.16 eV without RPBE)", "signs": "differ"}, "rates": {"about": "By transition-state theory, at kT/h over the highest in free energy of the top and the two sides, with no tunnelling, diffusion or count of equivalent paths. Where two fragments meet, a constant is per site, and is to be multiplied by both coverages. The adsorbate's atoms vibrate harmonically on a rigid slab, with imaginary modes and those under 50 cm⁻¹ raised to that, which understates the entropy of what is loosely bound.", "°C": [200, 300, 400], "forward": {"rev-vdW-DF2_zero_point_change_to_the_top_eV": -0.14, "rev-vdW-DF2_prefactor_over_the_top_at_300_°C_per_s": "8.2e+11", "log10_rate_constant_per_s": {"rev-vdW-DF2": [5.2, 6.4, 7.3], "r²SCAN+rVV10": [5.3, 6.5, 7.3], "optB88-vdW": [4.8, 6.0, 6.9], "RPBE": [4.2, 5.5, 6.5], "range": [1.1, 1.0, 0.8], "range_without_RPBE": [0.5, 0.5, 0.4]}}, "backward": {"rev-vdW-DF2_zero_point_change_to_the_top_eV": -0.04, "rev-vdW-DF2_prefactor_over_the_top_at_300_°C_per_s": "8.1e+12", "log10_rate_constant_per_s": {"rev-vdW-DF2": [5.4, 6.7, 7.7], "r²SCAN+rVV10": [3.9, 5.5, 6.7], "optB88-vdW": [5.1, 6.5, 7.5], "RPBE": [4.1, 5.6, 6.8], "range": [1.5, 1.2, 1.0], "range_without_RPBE": [1.5, 1.2, 1.0]}}}, "in_rev-vdW-DF2": {"apart": {"N(CH3)2*": "N to 1 Si", "CH3NCH2*": "C to 1 Si; N to 1 Si", "H*": "H to 1 Si"}, "along_the_path": {"before": {"eV_against_the_top_on_the_structures_mesh": -0.76, "parting_C6–H7_Å": 1.1, "bonded": "N to 1 Si"}, "top": {"eV_against_the_top_on_the_structures_mesh": 0.0, "parting_C6–H7_Å": 1.67, "bonded": "N to 1 Si; H to 1 Si"}, "after": {"eV_against_the_top_on_the_structures_mesh": -0.32, "parting_C6–H7_Å": 3.47, "bonded": "N to 1 Si; H to 1 Si"}}, "at_the_top": {"bonds_to_the_slab_Å": {"N5–Si(s)": [1.83], "H7–Si(s)": [1.64]}, "own_bonds_Å": {"C1–H2": 1.1, "C1–H3": 1.1, "C1–H4": 1.1, "C1–N5": 1.48, "N5–C6": 1.34, "C6–H8": 1.09, "C6–H9": 1.09}, "bader_charge_e": -0.74, "bader_charges_e": {"C1": 0.3, "H2": 0.04, "H3": 0.03, "H4": 0.04, "N5": -1.4, "C6": 0.49, "H7": -0.41, "H8": 0.09, "H9": 0.07}, "work_function_eV": {"clean": 5.07, "with_it": 4.35}, "largest_move_of_a_slab_atom_Å": 0.15, "wavenumbers_cm-1": "708i 79 97 120 212 258 314 435 527 627 877 922 1030 1081 1091 1234 1291 1395 1405 1432 1436 1489 2937 3010 3012 3032 3121", "structure_Å": "C1 0.00 0.00 2.27; H2 0.93 0.35 1.81; H3 0.01 0.25 3.34; H4 -0.06 -1.09 2.14; N5 -1.14 0.67 1.62; C6 -2.36 0.53 2.16; H7 -3.14 -0.76 1.45; H8 -3.15 1.19 1.81; H9 -2.42 0.12 3.17; Si(s) -1.01 1.19 -0.13; Si(s) -3.37 -1.32 -0.07"}}, "run_times": ["a search for a fragment's poses with the learned potential PET-MAD (105 atoms): 561 s on 16 vCPUs (AMD EPYC).", "a search for a step's saddles with the learned potential PET-MAD (105 atoms): 1,544 s on 16 vCPUs (Intel Xeon).", "rev-vdW-DF2 search for a saddle and its ends in our DFT code, with the learned potential PET-MAD choosing the steps (105 atoms): 1,286 s on 16 vCPUs (Intel Xeon).", "rev-vdW-DF2 relaxation of a slab in our DFT code (96 atoms): 43 s on 16 vCPUs (AMD EPYC).", "rev-vdW-DF2 single point on a slab in our DFT code, with a search for lower electronic states, 3 runs (96 to 105 atoms): 25 to 548 s each on 16 vCPUs (AMD EPYC, Intel Xeon).", "r²SCAN+rVV10 single point on a slab in our DFT code, with a search for lower electronic states, 2 runs (96 to 105 atoms): 137 to 138 s each on 16 vCPUs (AMD EPYC).", "optB88-vdW single point on a slab in our DFT code, with a search for lower electronic states, 2 runs (96 to 105 atoms): 42 to 50 s each on 16 vCPUs (AMD EPYC).", "RPBE single point on a slab in our DFT code, with a search for lower electronic states, 2 runs (96 to 105 atoms): 25 to 27 s each on 16 vCPUs (AMD EPYC).", "searches for saddles and their ends with a learned potential, and not DFT (105 atoms): 22 s on one shared H100.", "rev-vdW-DF2 force constants of an adsorbate by finite differences in our DFT code, 2 runs (105 atoms): 1,028 to 1,162 s each on 16 vCPUs (Intel Xeon)."]}